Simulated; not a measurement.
{"formula": "ScCoGa", "space_group": "P-62m", "property": "altermagnetism and spin splitting", "method": {"name": "r²SCAN", "program": "dft", "known_error": "Its classing of a given order agreed with a second analysis for all 137 antiferromagnets in our tests, so it is as sure as the calculated order and structure."}, "notes": ["The remaining notes are on the crystal's structure and ground state.", "r²SCAN puts the magnetic metals Cr, Fe and Co too low in energy beside many of their compounds, so one that has been made can seem unstable, most of all where that element is among its competing phases.", "r²SCAN can give a metal moments that are too large, or that the real one lacks, and can choose the wrong order."], "caution": "The crystal's structure or ground state is in some doubt; see the notes after the results.", "structure": {"cell": {"a": 6.93, "c": 3.336}, "sites": [["Sc", "3f", 0.4001, 0, 0], ["Co", "1a", 0, 0, 0], ["Co", "2d", "1/3", "2/3", 0.5], ["Ga", "3g", 0.7355, 0, 0.5]], "relaxed_in": "r²SCAN", "starting_structure": "a calculated one from the Alexandria database"}, "values": {"is_altermagnet": false, "largest_spin_moment_within_a_sphere_μB": 1.15}, "ground_state": {"method": "r²SCAN", "program": "dft", "energy_above_hull_meV_per_atom": 77, "magnetic_order": "antiferromagnetic"}, "notes_on_the_results": {"notes": ["In the calculated order, spins are parallel out to 3.34 Å, and opposed in 2/3 of the Co2–Co2 pairs at 4.00 Å and in 2/3 of the Co1–Co2 pairs at 4.33 Å. An element's sites are numbered as they come in the structure. The real crystal's pattern can be another.", "It isn't an altermagnet, since a translation takes one spin's atoms to the other's, which makes the two spins' bands the same at every k-point. None of the orders that were searched is one.", "The remaining notes are on the crystal's structure and ground state.", "Another structure of this formula, one built by analogy with a form of YCoGa, in space group Pnma, lies 41 meV per atom below the crystal.", "In its magnetic order, a distortion strains the crystal by up to 1.1% and shifts atoms by up to 0.08 Å, which is averaged out in the structure that is given."]}}